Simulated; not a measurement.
{"formula": "Hf5Zr5Ga6", "space_group": "Amm2", "property": "relaxed structure and formation energy", "method": {"name": "r²SCAN", "program": "dft", "known_error": "On alloys and other crystals with few anions or none in our tests, it missed measured formation enthalpies by 0.05 eV per atom and volumes by 1.5% on average. Its competing phases and elements may have used any of our builds. Put on one zero, their energies agreed within 0.13 meV per atom in nine of ten, but about one magnetic run in fifty ended in another state."}, "notes": ["A learned potential took the relaxation's first steps, and DFT finished it. No distortion of lower symmetry was looked for, except any that an order of spins or orbitals brings, so the crystal may be unstable against one.", "The values with spin–orbit coupling rest on a further run, with no atom moved and the spins started along c. All the others leave it out.", "The hull is built from a list of measured and predicted phases of these elements, in the same method. Most of those were relaxed by a learned potential and then loosely by DFT, which in a few left the potential's cell as it was.", "In our tests the cohesive energies of 22 transition metals missed by 0.4 eV per atom on average, and a compound carries its elements' errors in proportion.", "The states at the Fermi level are averaged over about 0.1 eV.", "A label such as Hf1 counts that element's sites, in the structure's order.", "The formation energy is relative to hcp Hf, ω-Zr (lower in r²SCAN than its usual form) and α-Ga.", "Our list of phases has no other structure of this formula, so none was compared.", "The relaxed crystal is itself among the listed phases, one from the Materials Project."], "caution": "Some of these results are doubtful; see the notes after them.", "structure": {"cell": {"a": 5.729, "b": 13.869, "c": 8.043}, "sites": [["Hf", "2a", 0, 0, 0], ["Hf", "8f", 0.2499, 0.167, 0.2535], ["Zr", "2b", 0.5, 0, 0.5075], ["Zr", "4d", 0, 0.1213, 0.6322], ["Zr", "4e", 0.5, 0.1212, 0.8751], ["Ga", "2a", 0, 0, 0.3596], ["Ga", "2b", 0.5, 0, 0.1468], ["Ga", "4d", 0, 0.196, 0.9506], ["Ga", "4e", 0.5, 0.1967, 0.5566]], "relaxed_in": "r²SCAN", "before_relaxation": {"source": "a calculated one from the Materials Project", "space_group": "Amm2", "cell": {"a": 5.716, "b": 13.869, "c": 8.04}, "sites": [["Hf", "2a", 0, 0, 0], ["Hf", "8f", 0.2498, 0.167, 0.2538], ["Zr", "2b", 0.5, 0, 0.5082], ["Zr", "4d", 0, 0.1211, 0.6328], ["Zr", "4e", 0.5, 0.1209, 0.8754], ["Ga", "2a", 0, 0, 0.3593], ["Ga", "2b", 0.5, 0, 0.1476], ["Ga", "4d", 0, 0.1961, 0.9512], ["Ga", "4e", 0.5, 0.1969, 0.5568]]}}, "values": {"formation_energy_eV_per_atom": -0.556, "energy_above_hull_meV_per_atom": 0, "cohesive_energy_eV_per_atom": 5.39, "band_gap_eV": 0.0, "states_at_fermi_level_per_eV_per_atom": 0.71, "unenhanced_sommerfeld_coefficient_mJ_per_K2_per_mol_of_atoms": 1.66, "density_g_per_cm3": 9.18, "volume_Å3_per_atom": 19.97, "magnetic_order": "ferromagnetic", "kind_of_order_is_decided_in_this_method": false, "net_moment_μB_per_formula_unit": 1.45, "formation_energy_with_spin_orbit_eV_per_atom": -0.557, "band_gap_with_spin_orbit_eV": 0.0, "states_at_fermi_level_with_spin_orbit_per_eV_per_atom": 0.72, "dimensions_of_bonding": 3, "is_polar": true, "nearest_neighbours_Å": {"Hf–Ga": 2.75, "Zr–Ga": 2.76}, "neighbours": {"Hf1": "5 Ga (2 at 2.75, 1 at 2.89 and 2 at 3.10 Å), 4 Hf at 3.40 Å and 6 Zr (2 at 3.40 and 4 at 3.47 Å)", "Hf2": "6 Ga (3 at 2.85 and 3 at 2.86 Å), 3 Hf (1 at 2.86, 1 at 2.87 and 1 at 3.40 Å) and 5 Zr at 3.40 to 3.43 Å", "Zr1": "5 Ga (2 at 2.76, 1 at 2.90 and 2 at 3.10 Å), 6 Zr (2 at 3.40 and 4 at 3.47 Å) and 4 Hf at 3.40 Å", "Zr2": "5 Ga (2 at 2.76, 1 at 2.92 and 2 at 3.11 Å), 5 Zr (1 at 3.37 and 4 at 3.47 Å) and 5 Hf (1 at 3.40, 2 at 3.41 and 2 at 3.43 Å)", "Zr3": "5 Ga at 2.76 to 3.11 Å, 4 Zr (1 at 3.36, 1 at 3.40 and 2 at 3.47 Å) and 6 Hf (2 at 3.41, 2 at 3.42 and 2 at 3.47 Å)", "Ga1": "4 Zr (2 at 2.76 and 2 at 3.10 Å), 5 Hf (4 at 2.85 and 1 at 2.89 Å) and 2 Ga at 3.34 Å", "Ga2": "3 Zr (2 at 2.76 and 1 at 2.90 Å), 6 Hf (4 at 2.86 and 2 at 3.10 Å) and 2 Ga at 3.34 Å", "Ga3": "5 Hf (1 at 2.75, 2 at 2.85 and 2 at 2.86 Å), 4 Zr (1 at 2.76, 1 at 2.92 and 2 at 3.11 Å) and 2 Ga at 3.34 Å", "Ga4": "5 Zr at 2.76 to 3.11 Å, 4 Hf (2 at 2.85 and 2 at 2.86 Å) and 2 Ga at 3.34 Å"}, "lowest_mixture_of_other_formulas": [{"formula": "Hf2Zr3Ga3", "space_group": "P6_3/mcm", "share_of_atoms": 0.75, "formation_energy_eV_per_atom": -0.564, "structure_is_by_analogy": true}, {"formula": "Hf2Ga", "space_group": "I4/mcm", "share_of_atoms": 0.188, "formation_energy_eV_per_atom": -0.466, "structure_is_from": "the Materials Project"}, {"formula": "ZrGa", "space_group": "I4_1/amd", "share_of_atoms": 0.062, "formation_energy_eV_per_atom": -0.724, "structure_is_from": "the Materials Project"}], "energy_above_that_mixture_meV_per_atom": 0}, "notes_on_the_results": {"notes": ["The magnetic order is undecided, since a rougher run with opposed spins, which are slight within the atomic spheres, ended near or below parallel spins and wasn't followed up. DFT often gives a metal weak moments that the real one lacks, so this one's may not be real."]}, "run_times": {"relaxation_and_ground_state": ["The learned potential PET-MAD, first guess at the structure, which DFT may not use (16 atoms): 13 s on 4 vCPUs (AMD EPYC).", "r²SCAN single point, 14 runs (16 atoms): from 36 s (36 k-points, spin-polarised) to 3.0 min (120 k-points, spin-polarised, light settings) on 4 vCPUs, summing to 21 min.", "r²SCAN relaxation (16 atoms, 120 k-points, 4 steps): 46 s on 4 vCPUs (AMD EPYC 9R45).", "r²SCAN relaxation (16 atoms, 288 k-points, spin-polarised, 4 steps): 56 s on 16 vCPUs (AMD EPYC).", "r²SCAN single point with band energies (16 atoms, 288 k-points, bands at 118 k-points, spin-polarised): 4.8 min on 4 vCPUs (Intel Xeon 6975P-C).", "r²SCAN single point with density of states (16 atoms, 75 k-points, 600-point k-mesh for the density of states, spin-polarised): 62 s on 16 vCPUs (AMD EPYC).", "r²SCAN+SOC single point with density of states (16 atoms, 75 k-points, 600-point k-mesh for the density of states): 3.2 min on 16 vCPUs (AMD EPYC).", "Together these used 3.2 vCPU-hours."]}}